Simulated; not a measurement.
{"material": "amorphous Ca₀.₉Ta₀.₁O₁.₁₅ on GaN", "family": "amorphous insulators on GaN and silicon carbide", "design": {"channel": "GaN", "host": "Ca", "guest": "Ta", "share": 0.1, "nitrogen": 0}, "what": "one periodic stack of amorphous Ca₀.₉Ta₀.₁O₁.₁₅ and GaN(0001), with two interfaces", "formula": "Ca50Ga120Ta6H18N120O74", "method": "Quenched from the melt with the learned potential PET-MAD, and partly relaxed in r²SCAN with the channel's inner planes held. The barriers use this stack's line-up, HSE06 edges for the channel, and dielectric-dependent PBE0 edges for the vibrating glass. The channel is two mirrored halves, whose backs are capped with hydrogen and face each other across a gap.", "check_against_measurements": {"summary": "Barriers for holes were compared with 18 photoemission values from three groups, mostly of simple oxides on GaN. A change of insulator within one group's values was 0.63 eV off, against 1.03 eV for predicting no change, but among the metal oxides alone it was hardly better than predicting no change. Barriers for electrons failed the same check (1.6 eV off, no better than no change), and oxynitrides, the interface's own dipole and the other properties are unchecked.", "properties": {"barrier for holes": {"bar": "missed, with an error in a change of 0.63 eV, where 0.5 was allowed and predicting no change gives 1.03", "least_change_taken_as_resolved": "0.65 eV"}}, "failed": {"barrier for electrons": "an error in a change of 1.63 eV, against a bar of 0.50 and 1.60 for predicting no change"}}, "known_limit": "Against 12 measured cases on GaN and SiC, ten of this method's conduction edges were within about 0.8 eV, as often high as low. MgO's was about 3 eV too low, and that of an oxide of Al and Ti 1.5 eV too high. So a change in the barrier for electrons between insulators was no better than predicting none.", "caveats": ["By our own rule, a cell is partly crystallised if its cations' strongest Bragg peak is over half a perfect crystal's. Glassy ones have 0.15 to 0.4 of it, and some lie between.", "The hybrid's gaps of these glasses can miss those of real films by about 2 eV either way. Silica's is 9.9 eV against a measured 8.9 (Afanas'ev and Stesmans, 2000), and MgO's barriers on GaN are 2.3 eV for holes and 0.1 for electrons, against a measured 1.2 and 2.8 (Supardan and colleagues, 2019)."], "quench_ps": 13.8, "partly_crystallised": false, "strongest_bragg_peak_of_the_cations": 0.252, "barriers_ev": {"electrons": 2.062, "holes": -0.011}, "r2scan_gap_at_one_k_point_ev": 1.202, "largest_force_left_ev_angstrom": 0.228, "structure_from_learned_potential": {"lattice_angstrom": [[9.567, 5.524, 0.0], [-9.567, 5.524, 0.0], [0.0, 0.0, 51.387]], "sites_fractional": [["Ga", 0.0111, 0.5039, 0.5478], ["Ga", 0.162, 0.8388, 0.5482], ["Ga", 0.9994, 0.0033, 0.5387], ["Ga", 0.1616, 0.3286, 0.5477], ["Ga", 0.3335, 0.6713, 0.537], ["Ga", 0.3459, 0.1703, 0.5495], ["Ga", 0.4992, 0.5102, 0.5485], ["Ga", 0.6798, 0.8388, 0.5462], ["Ga", 0.4935, 0.9928, 0.5502], ["Ga", 0.6681, 0.3373, 0.5387], ["Ga", 0.8312, 0.6657, 0.5474], ["Ga", 0.8282, 0.1688, 0.5481], ["N", 0.1672, 0.6756, 0.5328], ["N", 0.3338, 0.9998, 0.5349], ["N", 0.1748, 0.168, 0.5347], ["N", 0.328, 0.4989, 0.5334], ["N", 0.5072, 0.8367, 0.5341], ["N", 0.5013, 0.3427, 0.534], ["N", 0.6669, 0.6667, 0.5334], ["N", 0.8366, 0.0114, 0.5318], ["N", 0.6575, 0.1627, 0.5342], ["N", 0.841, 0.5023, 0.534], ["N", 0.995, 0.833, 0.5329], ["N", 0.9978, 0.3322, 0.5341], ["Ga", 0.164, 0.6677, 0.4946], ["Ga", 0.3337, 0.9999, 0.4968], ["Ga", 0.17, 0.1688, 0.4955], ["Ga", 0.3328, 0.4974, 0.495], ["Ga", 0.5038, 0.837, 0.4951], ["Ga", 0.4978, 0.3343, 0.4953], ["Ga", 0.6666, 0.6661, 0.4959], ["Ga", 0.8325, 0.0017, 0.4943], ["Ga", 0.6654, 0.1639, 0.4955], ["Ga", 0.8365, 0.5023, 0.4952], ["Ga", 0.9995, 0.8316, 0.4949], ["Ga", 0.9994, 0.3328, 0.4963], ["N", 0.0, 0.5, 0.483], ["N", 0.1667, 0.8333, 0.483], ["N", 0.0, 0.0, 0.483], ["N", 0.1667, 0.3333, 0.483], ["N", 0.3333, 0.6667, 0.483], ["N", 0.3333, 0.1667, 0.483], ["N", 0.5, 0.5, 0.483], ["N", 0.6667, 0.8333, 0.483], ["N", 0.5, 0.0, 0.483], ["N", 0.6667, 0.3333, 0.483], ["N", 0.8333, 0.6667, 0.483], ["N", 0.8333, 0.1667, 0.483], ["Ga", 0.0, 0.5, 0.4449], ["Ga", 0.1667, 0.8333, 0.4449], ["Ga", 0.0, 0.0, 0.4449], ["Ga", 0.1667, 0.3333, 0.4449], ["Ga", 0.3333, 0.6667, 0.4449], ["Ga", 0.3333, 0.1667, 0.4449], ["Ga", 0.5, 0.5, 0.4449], ["Ga", 0.6667, 0.8333, 0.4449], ["Ga", 0.5, 0.0, 0.4449], ["Ga", 0.6667, 0.3333, 0.4449], ["Ga", 0.8333, 0.6667, 0.4449], ["Ga", 0.8333, 0.1667, 0.4449], ["N", 0.1667, 0.6667, 0.4325], ["N", 0.3333, 1.0, 0.4325], ["N", 0.1667, 0.1667, 0.4325], ["N", 0.3333, 0.5, 0.4325], ["N", 0.5, 0.8333, 0.4325], ["N", 0.5, 0.3333, 0.4325], ["N", 0.6667, 0.6667, 0.4325], ["N", 0.8333, 1.0, 0.4325], ["N", 0.6667, 0.1667, 0.4325], ["N", 0.8333, 0.5, 0.4325], ["N", 0.0, 0.8333, 0.4325], ["N", 1.0, 0.3333, 0.4325], ["Ga", 0.1667, 0.6667, 0.3944], ["Ga", 0.3333, 1.0, 0.3944], ["Ga", 0.1667, 0.1667, 0.3944], ["Ga", 0.3333, 0.5, 0.3944], ["Ga", 0.5, 0.8333, 0.3944], ["Ga", 0.5, 0.3333, 0.3944], ["Ga", 0.6667, 0.6667, 0.3944], ["Ga", 0.8333, 1.0, 0.3944], ["Ga", 0.6667, 0.1667, 0.3944], ["Ga", 0.8333, 0.5, 0.3944], ["Ga", 0.0, 0.8333, 0.3944], ["Ga", 1.0, 0.3333, 0.3944], ["N", 0.0, 0.5, 0.3819], ["N", 0.1667, 0.8333, 0.3819], ["N", 0.0, 0.0, 0.3819], ["N", 0.1667, 0.3333, 0.3819], ["N", 0.3333, 0.6667, 0.3819], ["N", 0.3333, 0.1667, 0.3819], ["N", 0.5, 0.5, 0.3819], ["N", 0.6667, 0.8333, 0.3819], ["N", 0.5, 0.0, 0.3819], ["N", 0.6667, 0.3333, 0.3819], ["N", 0.8333, 0.6667, 0.3819], ["N", 0.8333, 0.1667, 0.3819], ["Ga", 0.0, 0.5, 0.3438], ["Ga", 0.1667, 0.8333, 0.3438], ["Ga", 0.0, 0.0, 0.3438], ["Ga", 0.1667, 0.3333, 0.3438], ["Ga", 0.3333, 0.6667, 0.3438], ["Ga", 0.3333, 0.1667, 0.3438], ["Ga", 0.5, 0.5, 0.3438], ["Ga", 0.6667, 0.8333, 0.3438], ["Ga", 0.5, 0.0, 0.3438], ["Ga", 0.6667, 0.3333, 0.3438], ["Ga", 0.8333, 0.6667, 0.3438], ["Ga", 0.8333, 0.1667, 0.3438], ["N", 0.1667, 0.6667, 0.3314], ["N", 0.3333, 1.0, 0.3314], ["N", 0.1667, 0.1667, 0.3314], ["N", 0.3333, 0.5, 0.3314], ["N", 0.5, 0.8333, 0.3314], ["N", 0.5, 0.3333, 0.3314], ["N", 0.6667, 0.6667, 0.3314], ["N", 0.8333, 1.0, 0.3314], ["N", 0.6667, 0.1667, 0.3314], ["N", 0.8333, 0.5, 0.3314], ["N", 0.0, 0.8333, 0.3314], ["N", 1.0, 0.3333, 0.3314], ["H", 0.3333, 1.0, 0.3115], ["H", 0.1667, 0.1667, 0.3115], ["H", 0.3333, 0.5, 0.3115], ["H", 0.5, 0.8333, 0.3115], ["H", 0.6667, 0.6667, 0.3115], ["H", 0.6667, 0.1667, 0.3115], ["H", 0.8333, 0.5, 0.3115], ["H", 0.0, 0.8333, 0.3115], ["H", 1.0, 0.3333, 0.3115], ["Ga", 0.012, 0.4981, 0.0008], ["Ga", 0.1806, 0.8368, 0.9972], ["Ga", 0.0071, 0.0162, 0.9986], ["Ga", 0.1687, 0.3515, 0.0039], ["Ga", 0.3166, 0.657, 0.0014], ["Ga", 0.3282, 0.1651, 0.9972], ["Ga", 0.495, 0.4912, 0.9985], ["Ga", 0.6572, 0.8315, 0.9983], ["Ga", 0.5035, 0.0184, 0.0012], ["Ga", 0.6589, 0.31, 0.9998], ["Ga", 0.8315, 0.6717, 0.9958], ["Ga", 0.8346, 0.1567, 0.0078], ["N", 0.1604, 0.6692, 0.0143], ["N", 0.3323, 0.0052, 0.0127], ["N", 0.1722, 0.1808, 0.0125], ["N", 0.3419, 0.507, 0.0145], ["N", 0.4893, 0.835, 0.0103], ["N", 0.5011, 0.3277, 0.0113], ["N", 0.6618, 0.6643, 0.0108], ["N", 0.8288, 0.9882, 0.0135], ["N", 0.6747, 0.1633, 0.0165], ["N", 0.8329, 0.4939, 0.007], ["N", 0.0071, 0.8405, 0.0087], ["N", 0.9934, 0.328, 0.0148], ["Ga", 0.1665, 0.6684, 0.0515], ["Ga", 0.3322, 0.0005, 0.0503], ["Ga", 0.1682, 0.1677, 0.0504], ["Ga", 0.336, 0.5016, 0.0517], ["Ga", 0.499, 0.8338, 0.0497], ["Ga", 0.499, 0.3322, 0.0497], ["Ga", 0.6659, 0.666, 0.0493], ["Ga", 0.8328, 0.9959, 0.0515], ["Ga", 0.6663, 0.1665, 0.0532], ["Ga", 0.8329, 0.4998, 0.0491], ["Ga", 0.0016, 0.8341, 0.0485], ["Ga", 0.0, 0.3338, 0.0527], ["N", 0.0, 0.5, 0.063], ["N", 0.1667, 0.8333, 0.063], ["N", 0.0, 0.0, 0.063], ["N", 0.1667, 0.3333, 0.063], ["N", 0.3333, 0.6667, 0.063], ["N", 0.3333, 0.1667, 0.063], ["N", 0.5, 0.5, 0.063], ["N", 0.6667, 0.8333, 0.063], ["N", 0.5, 0.0, 0.063], ["N", 0.6667, 0.3333, 0.063], ["N", 0.8333, 0.6667, 0.063], ["N", 0.8333, 0.1667, 0.063], ["Ga", 0.0, 0.5, 0.1011], ["Ga", 0.1667, 0.8333, 0.1011], ["Ga", 0.0, 0.0, 0.1011], ["Ga", 0.1667, 0.3333, 0.1011], ["Ga", 0.3333, 0.6667, 0.1011], ["Ga", 0.3333, 0.1667, 0.1011], ["Ga", 0.5, 0.5, 0.1011], ["Ga", 0.6667, 0.8333, 0.1011], ["Ga", 0.5, 0.0, 0.1011], ["Ga", 0.6667, 0.3333, 0.1011], ["Ga", 0.8333, 0.6667, 0.1011], ["Ga", 0.8333, 0.1667, 0.1011], ["N", 0.1667, 0.6667, 0.1135], ["N", 0.3333, 1.0, 0.1135], ["N", 0.1667, 0.1667, 0.1135], ["N", 0.3333, 0.5, 0.1135], ["N", 0.5, 0.8333, 0.1135], ["N", 0.5, 0.3333, 0.1135], ["N", 0.6667, 0.6667, 0.1135], ["N", 0.8333, 1.0, 0.1135], ["N", 0.6667, 0.1667, 0.1135], ["N", 0.8333, 0.5, 0.1135], ["N", 0.0, 0.8333, 0.1135], ["N", 1.0, 0.3333, 0.1135], ["Ga", 0.1667, 0.6667, 0.1516], ["Ga", 0.3333, 1.0, 0.1516], ["Ga", 0.1667, 0.1667, 0.1516], ["Ga", 0.3333, 0.5, 0.1516], ["Ga", 0.5, 0.8333, 0.1516], ["Ga", 0.5, 0.3333, 0.1516], ["Ga", 0.6667, 0.6667, 0.1516], ["Ga", 0.8333, 1.0, 0.1516], ["Ga", 0.6667, 0.1667, 0.1516], ["Ga", 0.8333, 0.5, 0.1516], ["Ga", 0.0, 0.8333, 0.1516], ["Ga", 1.0, 0.3333, 0.1516], ["N", 0.0, 0.5, 0.1641], ["N", 0.1667, 0.8333, 0.1641], ["N", 0.0, 0.0, 0.1641], ["N", 0.1667, 0.3333, 0.1641], ["N", 0.3333, 0.6667, 0.1641], ["N", 0.3333, 0.1667, 0.1641], ["N", 0.5, 0.5, 0.1641], ["N", 0.6667, 0.8333, 0.1641], ["N", 0.5, 0.0, 0.1641], ["N", 0.6667, 0.3333, 0.1641], ["N", 0.8333, 0.6667, 0.1641], ["N", 0.8333, 0.1667, 0.1641], ["Ga", 0.0, 0.5, 0.2022], ["Ga", 0.1667, 0.8333, 0.2022], ["Ga", 0.0, 0.0, 0.2022], ["Ga", 0.1667, 0.3333, 0.2022], ["Ga", 0.3333, 0.6667, 0.2022], ["Ga", 0.3333, 0.1667, 0.2022], ["Ga", 0.5, 0.5, 0.2022], ["Ga", 0.6667, 0.8333, 0.2022], ["Ga", 0.5, 0.0, 0.2022], ["Ga", 0.6667, 0.3333, 0.2022], ["Ga", 0.8333, 0.6667, 0.2022], ["Ga", 0.8333, 0.1667, 0.2022], ["N", 0.1667, 0.6667, 0.2146], ["N", 0.3333, 1.0, 0.2146], ["N", 0.1667, 0.1667, 0.2146], ["N", 0.3333, 0.5, 0.2146], ["N", 0.5, 0.8333, 0.2146], ["N", 0.5, 0.3333, 0.2146], ["N", 0.6667, 0.6667, 0.2146], ["N", 0.8333, 1.0, 0.2146], ["N", 0.6667, 0.1667, 0.2146], ["N", 0.8333, 0.5, 0.2146], ["N", 0.0, 0.8333, 0.2146], ["N", 1.0, 0.3333, 0.2146], ["H", 0.3333, 1.0, 0.2345], ["H", 0.1667, 0.1667, 0.2345], ["H", 0.3333, 0.5, 0.2345], ["H", 0.5, 0.8333, 0.2345], ["H", 0.6667, 0.6667, 0.2345], ["H", 0.6667, 0.1667, 0.2345], ["H", 0.8333, 0.5, 0.2345], ["H", 0.0, 0.8333, 0.2345], ["H", 1.0, 0.3333, 0.2345], ["O", 0.6002, 0.941, 0.7114], ["Ca", 0.4328, 0.1675, 0.7689], ["O", 0.7872, 0.4051, 0.6159], ["O", 0.2679, 0.1111, 0.8027], ["Ca", 0.5014, 0.2655, 0.9419], ["O", 0.4259, 0.5135, 0.8649], ["O", 0.1524, 0.5253, 0.8612], ["O", 0.1208, 0.3677, 0.7328], ["O", 0.4017, 0.1873, 0.5835], ["Ta", 0.1384, 0.3869, 0.6616], ["O", 0.1976, 0.9517, 0.7582], ["Ca", 0.1351, 0.1239, 0.7689], ["O", 0.1622, 0.4919, 0.9778], ["Ca", 0.2363, 0.759, 0.87], ["Ca", 0.8277, 0.3933, 0.6595], ["O", 0.6963, 0.5779, 0.7474], ["Ca", 0.6573, 0.277, 0.8238], ["Ca", 0.4929, 0.6053, 0.6573], ["O", 0.2841, 0.4807, 0.6344], ["O", 0.4207, 0.0593, 0.9178], ["O", 0.2008, 0.738, 0.7046], ["Ca", 0.2478, 0.7157, 0.6625], ["Ca", 0.6248, 0.2056, 0.5999], ["Ca", 0.2843, 0.5462, 0.5951], ["O", 0.8837, 0.4479, 0.8321], ["O", 0.8934, 0.6703, 0.7954], ["Ca", 0.8479, 0.7608, 0.6636], ["O", 0.4333, 0.5298, 0.8123], ["Ca", 0.9847, 0.3041, 0.8225], ["O", 0.4705, 0.8166, 0.6463], ["O", 0.9718, 0.3318, 0.6837], ["O", 0.2775, 0.5457, 0.6846], ["Ta", 0.6986, 0.5322, 0.7086], ["O", 0.4616, 0.9458, 0.7971], ["Ca", 0.2109, 0.5971, 0.9351], ["Ca", 0.567, 0.6462, 0.9419], ["O", 0.0502, 0.2724, 0.7833], ["O", 0.6935, 0.6873, 0.9054], ["O", 0.0753, 0.5294, 0.5813], ["Ca", 0.4819, 0.2646, 0.6643], ["O", 0.7559, 0.1484, 0.8187], ["Ca", 0.3979, 0.7319, 0.7171], ["O", 0.6374, 0.1819, 0.6676], ["O", 0.2521, 0.821, 0.9649], ["O", 0.8717, 0.7282, 0.7084], ["O", 0.3352, 0.301, 0.7539], ["Ca", 0.4225, 0.7292, 0.792], ["O", 0.4285, 0.985, 0.8672], ["O", 0.1875, 0.32, 0.8414], ["O", 0.288, 0.137, 0.9622], ["Ca", 0.8566, 0.9112, 0.944], ["O", 0.0498, 0.2309, 0.6369], ["Ta", 0.1466, 0.4478, 0.7666], ["Ca", 0.9793, 0.4427, 0.8927], ["Ca", 0.78, 0.4382, 0.7643], ["O", 0.5277, 0.3434, 0.7072], ["Ca", 0.2932, 0.98, 0.609], ["O", 0.4776, 0.5328, 0.5829], ["Ca", 0.6415, 0.7019, 0.8281], ["O", 0.9998, 0.0948, 0.9674], ["O", 0.8043, 0.4371, 0.7179], ["O", 0.2941, 0.1208, 0.6391], ["Ta", 0.9232, 0.631, 0.8287], ["Ca", 0.6366, 0.1985, 0.7139], ["O", 0.7769, 0.4375, 0.905], ["O", 0.1278, 0.8445, 0.5823], ["Ta", 0.4054, 0.1294, 0.883], ["Ca", 0.2347, 0.9036, 0.7995], ["O", 0.0664, 0.5151, 0.644], ["O", 0.7046, 0.871, 0.8588], ["Ca", 0.3148, 0.2986, 0.6131], ["Ca", 0.8864, 0.6486, 0.9228], ["Ca", 0.3419, 0.3986, 0.715], ["Ca", 0.985, 0.1644, 0.7097], ["Ca", 0.8287, 0.7901, 0.7676], ["O", 0.7052, 0.7502, 0.6304], ["O", 0.8113, 0.6936, 0.9613], ["O", 0.6528, 0.2034, 0.757], ["O", 0.6584, 0.8039, 0.789], ["O", 0.5688, 0.1562, 0.9727], ["O", 0.025, 0.5134, 0.7605], ["Ca", 0.5788, 0.9626, 0.839], ["Ca", 0.7511, 0.8507, 0.7147], ["O", 0.3413, 0.5925, 0.7558], ["O", 0.0262, 0.8315, 0.6358], ["O", 0.1352, 0.3742, 0.9164], ["O", 0.4309, 0.7293, 0.9229], ["O", 0.4951, 0.4217, 0.6384], ["Ca", 0.2451, 0.3172, 0.8846], ["Ca", 0.5979, 0.8534, 0.6088], ["O", 0.6453, 0.858, 0.9633], ["O", 0.9906, 0.8908, 0.9161], ["O", 0.4264, 0.3021, 0.9046], ["O", 0.7469, 0.8756, 0.5786], ["Ca", 0.3766, 0.2981, 0.8247], ["O", 0.484, 0.9652, 0.5859], ["Ca", 0.6578, 0.9898, 0.6698], ["O", 0.8346, 0.6522, 0.5822], ["Ca", 0.6228, 0.4738, 0.8827], ["O", 0.2239, 0.0775, 0.8775], ["O", 0.5174, 0.2694, 0.8569], ["O", 0.1614, 0.3221, 0.5829], ["Ca", 0.9898, 0.6278, 0.609], ["O", 0.1977, 0.532, 0.8051], ["O", 0.4419, 0.4467, 0.9642], ["Ca", 0.6866, 0.048, 0.7791], ["Ca", 0.5265, 0.7253, 0.8842], ["Ca", 0.5003, 0.4945, 0.772], ["O", 0.5721, 0.6206, 0.7022], ["Ca", 0.8725, 0.8496, 0.8782], ["Ca", 0.196, 0.2769, 0.9485], ["Ta", 0.2928, 0.5248, 0.8385], ["O", 0.7951, 0.178, 0.5823], ["O", 0.8713, 0.9755, 0.6799], ["O", 0.5774, 0.3649, 0.7949], ["Ca", 0.4842, 0.9244, 0.9436], ["Ca", 0.9072, 0.8574, 0.6017], ["Ca", 0.9741, 0.3246, 0.6057], ["Ca", 0.1942, 0.9416, 0.9332], ["O", 0.4087, 0.7301, 0.8427], ["Ca", 0.0992, 0.8485, 0.7227], ["O", 0.7371, 0.529, 0.672], ["Ca", 0.0867, 0.0684, 0.6556], ["Ca", 0.6542, 0.5388, 0.6105], ["O", 0.9276, 0.989, 0.743], ["Ca", 0.0384, 0.5065, 0.7139], ["O", 0.1039, 0.7649, 0.8367], ["O", 0.1821, 0.2603, 0.6831], ["O", 0.7991, 0.6534, 0.8505], ["O", 0.0979, 0.6664, 0.9083]]}, "structure_after_r2scan": {"lattice_angstrom": [[9.567, 5.524, 0.0], [-9.567, 5.524, 0.0], [0.0, 0.0, 51.387]], "sites_fractional": [["Ga", 0.011, 0.5017, 0.5478], ["Ga", 0.1605, 0.8368, 0.5484], ["Ga", 0.9957, 0.0004, 0.5404], ["Ga", 0.1631, 0.3288, 0.5476], ["Ga", 0.3349, 0.6704, 0.539], ["Ga", 0.3427, 0.168, 0.5498], ["Ga", 0.4984, 0.5173, 0.5486], ["Ga", 0.6835, 0.84, 0.5461], ["Ga", 0.4942, 0.9925, 0.5501], ["Ga", 0.6676, 0.3365, 0.5407], ["Ga", 0.8306, 0.6634, 0.5473], ["Ga", 0.827, 0.168, 0.5476], ["N", 0.1684, 0.6745, 0.5332], ["N", 0.3327, 0.9985, 0.5349], ["N", 0.1718, 0.165, 0.5348], ["N", 0.3273, 0.4981, 0.533], ["N", 0.5084, 0.8353, 0.5342], ["N", 0.5014, 0.3447, 0.5353], ["N", 0.6683, 0.6675, 0.5331], ["N", 0.8364, 0.0115, 0.5314], ["N", 0.6566, 0.1629, 0.5339], ["N", 0.8408, 0.5, 0.534], ["N", 0.994, 0.8318, 0.533], ["N", 0.9986, 0.3313, 0.5339], ["Ga", 0.1649, 0.6679, 0.4952], ["Ga", 0.3335, 0.9997, 0.497], ["Ga", 0.1691, 0.1677, 0.496], ["Ga", 0.3326, 0.4979, 0.4951], ["Ga", 0.5034, 0.8363, 0.4956], ["Ga", 0.4983, 0.3349, 0.4962], ["Ga", 0.6668, 0.6663, 0.4959], ["Ga", 0.8329, 0.0019, 0.4944], ["Ga", 0.6651, 0.1644, 0.4957], ["Ga", 0.836, 0.5014, 0.4956], ["Ga", 0.9993, 0.8319, 0.4953], ["Ga", 0.9996, 0.3327, 0.4964], ["N", 0.0, 0.5, 0.483], ["N", 0.1667, 0.8333, 0.483], ["N", 0.0, 0.0, 0.483], ["N", 0.1667, 0.3333, 0.483], ["N", 0.3333, 0.6667, 0.483], ["N", 0.3333, 0.1667, 0.483], ["N", 0.5, 0.5, 0.483], ["N", 0.6667, 0.8333, 0.483], ["N", 0.5, 0.0, 0.483], ["N", 0.6667, 0.3333, 0.483], ["N", 0.8333, 0.6667, 0.483], ["N", 0.8333, 0.1667, 0.483], ["Ga", 0.0, 0.5, 0.4449], ["Ga", 0.1667, 0.8333, 0.4449], ["Ga", 0.0, 0.0, 0.4449], ["Ga", 0.1667, 0.3333, 0.4449], ["Ga", 0.3333, 0.6667, 0.4449], ["Ga", 0.3333, 0.1667, 0.4449], ["Ga", 0.5, 0.5, 0.4449], ["Ga", 0.6667, 0.8333, 0.4449], ["Ga", 0.5, 0.0, 0.4449], ["Ga", 0.6667, 0.3333, 0.4449], ["Ga", 0.8333, 0.6667, 0.4449], ["Ga", 0.8333, 0.1667, 0.4449], ["N", 0.1667, 0.6667, 0.4325], ["N", 0.3333, 1.0, 0.4325], ["N", 0.1667, 0.1667, 0.4325], ["N", 0.3333, 0.5, 0.4325], ["N", 0.5, 0.8333, 0.4325], ["N", 0.5, 0.3333, 0.4325], ["N", 0.6667, 0.6667, 0.4325], ["N", 0.8333, 1.0, 0.4325], ["N", 0.6667, 0.1667, 0.4325], ["N", 0.8333, 0.5, 0.4325], ["N", 0.0, 0.8333, 0.4325], ["N", 1.0, 0.3333, 0.4325], ["Ga", 0.1667, 0.6667, 0.3944], ["Ga", 0.3333, 1.0, 0.3944], ["Ga", 0.1667, 0.1667, 0.3944], ["Ga", 0.3333, 0.5, 0.3944], ["Ga", 0.5, 0.8333, 0.3944], ["Ga", 0.5, 0.3333, 0.3944], ["Ga", 0.6667, 0.6667, 0.3944], ["Ga", 0.8333, 1.0, 0.3944], ["Ga", 0.6667, 0.1667, 0.3944], ["Ga", 0.8333, 0.5, 0.3944], ["Ga", 0.0, 0.8333, 0.3944], ["Ga", 1.0, 0.3333, 0.3944], ["N", 0.0, 0.5, 0.3819], ["N", 0.1667, 0.8333, 0.3819], ["N", 0.0, 0.0, 0.3819], ["N", 0.1667, 0.3333, 0.3819], ["N", 0.3333, 0.6667, 0.3819], ["N", 0.3333, 0.1667, 0.3819], ["N", 0.5, 0.5, 0.3819], ["N", 0.6667, 0.8333, 0.3819], ["N", 0.5, 0.0, 0.3819], ["N", 0.6667, 0.3333, 0.3819], ["N", 0.8333, 0.6667, 0.3819], ["N", 0.8333, 0.1667, 0.3819], ["Ga", 0.0, 0.5, 0.3438], ["Ga", 0.1667, 0.8333, 0.3438], ["Ga", 0.0, 0.0, 0.3438], ["Ga", 0.1667, 0.3333, 0.3438], ["Ga", 0.3333, 0.6667, 0.3438], ["Ga", 0.3333, 0.1667, 0.3438], ["Ga", 0.5, 0.5, 0.3438], ["Ga", 0.6667, 0.8333, 0.3438], ["Ga", 0.5, 0.0, 0.3438], ["Ga", 0.6667, 0.3333, 0.3438], ["Ga", 0.8333, 0.6667, 0.3438], ["Ga", 0.8333, 0.1667, 0.3438], ["N", 0.1667, 0.6667, 0.3314], ["N", 0.3333, 1.0, 0.3314], ["N", 0.1667, 0.1667, 0.3314], ["N", 0.3333, 0.5, 0.3314], ["N", 0.5, 0.8333, 0.3314], ["N", 0.5, 0.3333, 0.3314], ["N", 0.6667, 0.6667, 0.3314], ["N", 0.8333, 1.0, 0.3314], ["N", 0.6667, 0.1667, 0.3314], ["N", 0.8333, 0.5, 0.3314], ["N", 0.0, 0.8333, 0.3314], ["N", 1.0, 0.3333, 0.3314], ["H", 0.3333, 1.0, 0.3115], ["H", 0.1667, 0.1667, 0.3115], ["H", 0.3333, 0.5, 0.3115], ["H", 0.5, 0.8333, 0.3115], ["H", 0.6667, 0.6667, 0.3115], ["H", 0.6667, 0.1667, 0.3115], ["H", 0.8333, 0.5, 0.3115], ["H", 0.0, 0.8333, 0.3115], ["H", 1.0, 0.3333, 0.3115], ["Ga", 0.0126, 0.4979, 0.0007], ["Ga", 0.1821, 0.8354, 0.9965], ["Ga", 0.0088, 0.0163, 0.9986], ["Ga", 0.1694, 0.3512, 0.0029], ["Ga", 0.3158, 0.6574, 0.0005], ["Ga", 0.3297, 0.163, 0.9966], ["Ga", 0.4932, 0.4893, 0.9986], ["Ga", 0.6586, 0.8303, 0.9983], ["Ga", 0.5051, 0.0176, 0.0009], ["Ga", 0.6591, 0.309, 0.9995], ["Ga", 0.8307, 0.669, 0.9958], ["Ga", 0.8352, 0.157, 0.007], ["N", 0.1609, 0.6685, 0.0143], ["N", 0.3334, 0.0034, 0.0125], ["N", 0.174, 0.1808, 0.0123], ["N", 0.3409, 0.5074, 0.0143], ["N", 0.4907, 0.8347, 0.0101], ["N", 0.5014, 0.3265, 0.0114], ["N", 0.6619, 0.6627, 0.011], ["N", 0.8301, 0.9888, 0.0133], ["N", 0.6755, 0.163, 0.0166], ["N", 0.8333, 0.493, 0.0074], ["N", 0.0075, 0.8393, 0.0084], ["N", 0.9944, 0.3274, 0.0147], ["Ga", 0.1666, 0.6684, 0.0513], ["Ga", 0.3322, 0.0003, 0.05], ["Ga", 0.1686, 0.1683, 0.0501], ["Ga", 0.3357, 0.5017, 0.0514], ["Ga", 0.4988, 0.8337, 0.0494], ["Ga", 0.499, 0.3319, 0.0496], ["Ga", 0.6657, 0.6657, 0.0492], ["Ga", 0.8328, 0.9961, 0.0512], ["Ga", 0.6666, 0.1665, 0.053], ["Ga", 0.8329, 0.4994, 0.0488], ["Ga", 0.0019, 0.834, 0.0482], ["Ga", 0.0, 0.3336, 0.0524], ["N", 0.0, 0.5, 0.063], ["N", 0.1667, 0.8333, 0.063], ["N", 0.0, 0.0, 0.063], ["N", 0.1667, 0.3333, 0.063], ["N", 0.3333, 0.6667, 0.063], ["N", 0.3333, 0.1667, 0.063], ["N", 0.5, 0.5, 0.063], ["N", 0.6667, 0.8333, 0.063], ["N", 0.5, 0.0, 0.063], ["N", 0.6667, 0.3333, 0.063], ["N", 0.8333, 0.6667, 0.063], ["N", 0.8333, 0.1667, 0.063], ["Ga", 0.0, 0.5, 0.1011], ["Ga", 0.1667, 0.8333, 0.1011], ["Ga", 0.0, 0.0, 0.1011], ["Ga", 0.1667, 0.3333, 0.1011], ["Ga", 0.3333, 0.6667, 0.1011], ["Ga", 0.3333, 0.1667, 0.1011], ["Ga", 0.5, 0.5, 0.1011], ["Ga", 0.6667, 0.8333, 0.1011], ["Ga", 0.5, 0.0, 0.1011], ["Ga", 0.6667, 0.3333, 0.1011], ["Ga", 0.8333, 0.6667, 0.1011], ["Ga", 0.8333, 0.1667, 0.1011], ["N", 0.1667, 0.6667, 0.1135], ["N", 0.3333, 1.0, 0.1135], ["N", 0.1667, 0.1667, 0.1135], ["N", 0.3333, 0.5, 0.1135], ["N", 0.5, 0.8333, 0.1135], ["N", 0.5, 0.3333, 0.1135], ["N", 0.6667, 0.6667, 0.1135], ["N", 0.8333, 1.0, 0.1135], ["N", 0.6667, 0.1667, 0.1135], ["N", 0.8333, 0.5, 0.1135], ["N", 0.0, 0.8333, 0.1135], ["N", 1.0, 0.3333, 0.1135], ["Ga", 0.1667, 0.6667, 0.1516], ["Ga", 0.3333, 1.0, 0.1516], ["Ga", 0.1667, 0.1667, 0.1516], ["Ga", 0.3333, 0.5, 0.1516], ["Ga", 0.5, 0.8333, 0.1516], ["Ga", 0.5, 0.3333, 0.1516], ["Ga", 0.6667, 0.6667, 0.1516], ["Ga", 0.8333, 1.0, 0.1516], ["Ga", 0.6667, 0.1667, 0.1516], ["Ga", 0.8333, 0.5, 0.1516], ["Ga", 0.0, 0.8333, 0.1516], ["Ga", 1.0, 0.3333, 0.1516], ["N", 0.0, 0.5, 0.1641], ["N", 0.1667, 0.8333, 0.1641], ["N", 0.0, 0.0, 0.1641], ["N", 0.1667, 0.3333, 0.1641], ["N", 0.3333, 0.6667, 0.1641], ["N", 0.3333, 0.1667, 0.1641], ["N", 0.5, 0.5, 0.1641], ["N", 0.6667, 0.8333, 0.1641], ["N", 0.5, 0.0, 0.1641], ["N", 0.6667, 0.3333, 0.1641], ["N", 0.8333, 0.6667, 0.1641], ["N", 0.8333, 0.1667, 0.1641], ["Ga", 0.0, 0.5, 0.2022], ["Ga", 0.1667, 0.8333, 0.2022], ["Ga", 0.0, 0.0, 0.2022], ["Ga", 0.1667, 0.3333, 0.2022], ["Ga", 0.3333, 0.6667, 0.2022], ["Ga", 0.3333, 0.1667, 0.2022], ["Ga", 0.5, 0.5, 0.2022], ["Ga", 0.6667, 0.8333, 0.2022], ["Ga", 0.5, 0.0, 0.2022], ["Ga", 0.6667, 0.3333, 0.2022], ["Ga", 0.8333, 0.6667, 0.2022], ["Ga", 0.8333, 0.1667, 0.2022], ["N", 0.1667, 0.6667, 0.2146], ["N", 0.3333, 1.0, 0.2146], ["N", 0.1667, 0.1667, 0.2146], ["N", 0.3333, 0.5, 0.2146], ["N", 0.5, 0.8333, 0.2146], ["N", 0.5, 0.3333, 0.2146], ["N", 0.6667, 0.6667, 0.2146], ["N", 0.8333, 1.0, 0.2146], ["N", 0.6667, 0.1667, 0.2146], ["N", 0.8333, 0.5, 0.2146], ["N", 0.0, 0.8333, 0.2146], ["N", 1.0, 0.3333, 0.2146], ["H", 0.3333, 1.0, 0.2345], ["H", 0.1667, 0.1667, 0.2345], ["H", 0.3333, 0.5, 0.2345], ["H", 0.5, 0.8333, 0.2345], ["H", 0.6667, 0.6667, 0.2345], ["H", 0.6667, 0.1667, 0.2345], ["H", 0.8333, 0.5, 0.2345], ["H", 0.0, 0.8333, 0.2345], ["H", 1.0, 0.3333, 0.2345], ["O", 0.5659, 0.9075, 0.7055], ["Ca", 0.4037, 0.1392, 0.766], ["O", 0.7745, 0.3968, 0.6148], ["O", 0.2467, 0.078, 0.8012], ["Ca", 0.5046, 0.2442, 0.9392], ["O", 0.3952, 0.4796, 0.8666], ["O", 0.1157, 0.4897, 0.8593], ["O", 0.0923, 0.3317, 0.7318], ["O", 0.3884, 0.176, 0.584], ["Ta", 0.1158, 0.3471, 0.6615], ["O", 0.1672, 0.9181, 0.7561], ["Ca", 0.1033, 0.0865, 0.7688], ["O", 0.1605, 0.491, 0.9773], ["Ca", 0.2178, 0.7378, 0.8662], ["Ca", 0.8124, 0.3648, 0.657], ["O", 0.6641, 0.5234, 0.7475], ["Ca", 0.6215, 0.2225, 0.8204], ["Ca", 0.4707, 0.5675, 0.6563], ["O", 0.2636, 0.4385, 0.6354], ["O", 0.4285, 0.0381, 0.9174], ["O", 0.174, 0.7008, 0.7031], ["Ca", 0.2221, 0.6773, 0.6611], ["Ca", 0.6256, 0.1771, 0.6061], ["Ca", 0.2748, 0.5428, 0.5997], ["O", 0.8498, 0.4104, 0.8195], ["O", 0.8394, 0.6591, 0.7989], ["Ca", 0.8224, 0.7202, 0.664], ["O", 0.4181, 0.5021, 0.8137], ["Ca", 0.9627, 0.2744, 0.8215], ["O", 0.4357, 0.7629, 0.6401], ["O", 0.9449, 0.2944, 0.6822], ["O", 0.2512, 0.5085, 0.6843], ["Ta", 0.6718, 0.4887, 0.7092], ["O", 0.4446, 0.9104, 0.797], ["Ca", 0.2096, 0.5837, 0.9347], ["Ca", 0.5675, 0.6377, 0.9418], ["O", 0.0232, 0.2366, 0.7824], ["O", 0.6761, 0.6513, 0.9043], ["O", 0.0732, 0.5205, 0.5812], ["Ca", 0.4689, 0.2337, 0.6621], ["O", 0.7385, 0.1082, 0.8175], ["Ca", 0.3671, 0.695, 0.716], ["O", 0.6203, 0.1448, 0.6529], ["O", 0.2542, 0.8106, 0.965], ["O", 0.8398, 0.6902, 0.7108], ["O", 0.3031, 0.2705, 0.7542], ["Ca", 0.3983, 0.6911, 0.7916], ["O", 0.4377, 0.9574, 0.8673], ["O", 0.1662, 0.2856, 0.8419], ["O", 0.2934, 0.131, 0.9619], ["Ca", 0.8613, 0.9056, 0.9447], ["O", 0.0345, 0.1931, 0.636], ["Ta", 0.122, 0.4121, 0.7658], ["Ca", 0.9707, 0.4222, 0.8949], ["Ca", 0.7524, 0.3909, 0.7648], ["O", 0.5036, 0.2962, 0.7065], ["Ca", 0.295, 0.9635, 0.6081], ["O", 0.4822, 0.5759, 0.5815], ["Ca", 0.6466, 0.6668, 0.8226], ["O", 0.0013, 0.0937, 0.9674], ["O", 0.7786, 0.3932, 0.7181], ["O", 0.2745, 0.0871, 0.6395], ["Ta", 0.8996, 0.5945, 0.826], ["Ca", 0.616, 0.1559, 0.7144], ["O", 0.7556, 0.4046, 0.9077], ["O", 0.1193, 0.8363, 0.5824], ["Ta", 0.4011, 0.0927, 0.8824], ["Ca", 0.2185, 0.8735, 0.7967], ["O", 0.049, 0.4772, 0.6419], ["O", 0.6867, 0.82, 0.855], ["Ca", 0.2858, 0.2628, 0.6143], ["Ca", 0.8645, 0.6235, 0.9226], ["Ca", 0.3161, 0.363, 0.7148], ["Ca", 0.9566, 0.1272, 0.7091], ["Ca", 0.8008, 0.75, 0.7625], ["O", 0.6902, 0.7173, 0.6298], ["O", 0.8063, 0.6838, 0.9613], ["O", 0.6234, 0.1582, 0.7562], ["O", 0.6289, 0.7621, 0.7848], ["O", 0.5743, 0.1552, 0.9726], ["O", 0.0036, 0.4829, 0.7601], ["Ca", 0.5659, 0.92, 0.8369], ["Ca", 0.7168, 0.8177, 0.7123], ["O", 0.3155, 0.5579, 0.7548], ["O", 0.0043, 0.7908, 0.6376], ["O", 0.1293, 0.3606, 0.9164], ["O", 0.4299, 0.7137, 0.9232], ["O", 0.4787, 0.3907, 0.6364], ["Ca", 0.2258, 0.2867, 0.8846], ["Ca", 0.5813, 0.7998, 0.6043], ["O", 0.6489, 0.8526, 0.9631], ["O", 0.9729, 0.8665, 0.9152], ["O", 0.4028, 0.2608, 0.9031], ["O", 0.7656, 0.8789, 0.5778], ["Ca", 0.355, 0.2645, 0.8233], ["O", 0.4791, 0.952, 0.5849], ["Ca", 0.6297, 0.9497, 0.6636], ["O", 0.8225, 0.6357, 0.5817], ["Ca", 0.6021, 0.4392, 0.882], ["O", 0.2119, 0.9998, 0.8799], ["O", 0.496, 0.2343, 0.8554], ["O", 0.1687, 0.322, 0.5825], ["Ca", 0.9752, 0.6051, 0.6088], ["O", 0.1798, 0.4919, 0.8043], ["O", 0.4345, 0.4438, 0.9647], ["Ca", 0.6716, 0.0068, 0.7777], ["Ca", 0.5087, 0.6956, 0.8826], ["Ca", 0.4744, 0.4627, 0.7719], ["O", 0.5466, 0.5769, 0.7016], ["Ca", 0.8517, 0.8085, 0.877], ["Ca", 0.2038, 0.2662, 0.9478], ["Ta", 0.27, 0.4912, 0.8388], ["O", 0.795, 0.1744, 0.5816], ["O", 0.845, 0.937, 0.6785], ["O", 0.5465, 0.3255, 0.7936], ["Ca", 0.4843, 0.9087, 0.9437], ["Ca", 0.9002, 0.8353, 0.6032], ["Ca", 0.9773, 0.3064, 0.6048], ["Ca", 0.181, 0.9005, 0.926], ["O", 0.3764, 0.6948, 0.8439], ["Ca", 0.0738, 0.8093, 0.7208], ["O", 0.7169, 0.489, 0.6727], ["Ca", 0.0679, 0.0297, 0.6563], ["Ca", 0.6393, 0.5098, 0.609], ["O", 0.8841, 0.9598, 0.7421], ["Ca", 0.0116, 0.4681, 0.7133], ["O", 0.0854, 0.7258, 0.8315], ["O", 0.157, 0.2228, 0.6832], ["O", 0.7899, 0.6036, 0.8529], ["O", 0.0895, 0.6544, 0.9089]]}, "definitions": "The barrier for holes is the channel's valence edge less the insulator's, and that for electrons is the insulator's conduction edge less the channel's. By our own rule, the glass's valence edge passes over one filled level for every 20 anions, which in oxides usually puts it 0.2 to 0.7 eV under the highest, and with nitrogen can put it further. Its conduction edge passes over up to as many empty levels that are spread over fewer than ten atoms.", "run_times": ["r²SCAN and HSE06 on the channel's crystal (4 atoms): 11 s on 16 vCPUs (Intel Xeon).", "melt, quench and vibrations of the glass with PET-MAD, 6 runs (121 atoms): 1,080 to 2,805 s each on 4 vCPUs (AMD EPYC, Intel Xeon).", "r²SCAN relaxation of the glass in the DFT code, 6 runs (121 atoms): 363 to 1,570 s each on 16 vCPUs (Intel Xeon).", "levels of the glass in the DFT code, once with HSE06 and twice with dielectric-dependent PBE0, 6 runs (121 atoms): 495 to 1,186 s each on 16 vCPUs (Intel Xeon).", "melt and quench of the insulator on the channel with PET-MAD, 10 runs (298 atoms): 1,281 to 9,546 s each on 16 vCPUs (AMD EPYC).", "r²SCAN relaxation of the stack in the DFT code, 10 runs (388 atoms): 786 to 1,795 s each on 16 vCPUs (Intel Xeon)."]}